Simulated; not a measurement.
{"formula": "Ti4CoBi2", "space_group": "I4/mcm", "property": "Bader charges", "method": {"name": "r²SCAN, with Bader's analysis of the density", "program": "our DFT code", "known_error": "In our tests on over 100 crystals, our DFT code's and VASP's mean charges of an element differed by 0.01 e in the median, and by about 0.3 e at most, in perchlorates, where our DFT code's match a calculation with all the electrons."}, "notes": ["A Bader charge is not an oxidation state: in a salt it's usually smaller, and in an alloy it also counts how the atoms share the space.", "Our own script averages the atoms' charges, and gives any maximum of the density on a bond between two like atoms of a non-metal or metalloid to those atoms.", "Electrons between the atoms, as in an electride, count as an atom's unless the density has a maximum there.", "The values leave out spin–orbit coupling."], "caution": "The crystal's structure or ground state is in some doubt; see the notes after the results.", "values": {"mean_charges_e": {"Ti": 1.07, "Co": -1.82, "Bi": -1.23}, "mean_basin_volumes_Å3": {"Ti": 12.3, "Co": 17.4, "Bi": 34.1}}, "structure": {"cell": {"a": 10.555, "c": 4.851}, "sites": [["Ti", "16k", 0.0796, 0.1932, 0], ["Co", "4a", 0, 0, 0.25], ["Bi", "8h", 0.1415, 0.6415, 0]], "relaxed_in": "r²SCAN", "starting_structure": "a calculated one from the Materials Project"}, "ground_state": {"method": "r²SCAN", "program": "our DFT code", "energy_above_hull_meV_per_atom": 0, "magnetic_order": "antiferromagnetic", "kind_of_order_is_decided_in_this_method": false}, "notes_on_the_results": {"notes": ["The remaining notes are on the crystal's structure and ground state.", "The magnetic order is undecided, since the lowest states are too close to rank with confidence. DFT often gives a metal weak moments that the real one lacks, so this one's may not be real."]}, "run_times": {"this_property": ["Our DFT code, r²SCAN single point with Bader charges (28 atoms, 180 k-points, spin-polarised): 7.2 min on 16 vCPUs (AMD EPYC)."]}}